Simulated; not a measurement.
{"formula": "Li5UO5", "space_group": "C2/m", "property": "magnetic ground state among collinear orders", "method": {"name": "r²SCAN+U (U = 1 eV on uranium)", "program": "dft", "known_error": "On oxides and halides of Ce and uranium we have tested it on only two measured magnets, which are too few to give its error."}, "notes": ["The moments are spins alone, and a site's is that within a sphere whose radius is about 0.4 of its atom's shortest bond.", "A label such as O3 counts that element's sites, in the structure's order.", "The values with spin–orbit coupling rest on a further run, with no atom moved and the spins started along c. All the others leave it out. A small change in an actinide's spin doesn't show that the coupling matters little.", "The moments on uranium are the spins alone, without the orbital moment, which opposes the spin and is usually as large or larger. The real moments on uranium, and their order, may be quite different, or they may vanish.", "In our tests on UO₂, CeO₂ and CeF₃, the gap in r²SCAN+U was about 1 to 3 eV too narrow (against the measured gaps in Chen and Kaltsoyannis, J. Phys. Chem. C 126, 11426, 2022; Lukens et al., Chemical Science, 2023; and Itoh et al., Journal of Luminescence, 2009).", "With spin–orbit coupling a gap in r²SCAN+U is usually too narrow, so it needn't be nearer the real one than the gap without."], "caution": "Some of these results are doubtful; see the notes after them.", "structure": {"cell": {"a": 10.051, "b": 4.341, "c": 6.04, "beta": 110.93}, "sites": [["Li", "2a", 0, 0, 0], ["Li", "4i", 0.2823, 0, 0.1553], ["Li", "4i", 0.3104, 0, 0.6401], ["U", "2c", 0, 0, 0.5], ["O", "2d", 0, 0.5, 0.5], ["O", "4i", 0.1485, 0, 0.3173], ["O", "4i", 0.1716, 0, 0.8233]], "relaxed_in": "r²SCAN+U (U = 1 eV on uranium)", "starting_structure": "a calculated one from the Alexandria database"}, "values": {"magnetic_order": "antiferromagnetic", "kind_of_order_is_decided_in_this_method": true, "net_moment_μB_per_formula_unit": 0.0, "site_moments_μB": {"U": [0.87, -0.87], "O3": [0.03, -0.03]}, "with_spin_orbit": {"sizes_of_spin_moments_μB": {"U": 0.81}}, "without_it_on_the_same_k_points": {"sizes_of_spin_moments_μB": {"U": 0.87}}, "list_of_orders": [{"order": "the ground state's order (spins opposed in all of the U–U pairs at 4.34 Å, half at 5.47 Å and none at 6.04 Å)", "energy_meV_per_magnetic_atom": -3.4}, {"order": "spins opposed in all of the U–U pairs at 4.34 Å, half at 5.47 Å and all at 6.04 Å", "energy_meV_per_magnetic_atom": -3.3}, {"order": "spins opposed in none of the U–U pairs at 4.34 Å, none at 5.47 Å and all at 6.04 Å", "energy_meV_per_magnetic_atom": 0.0}, {"order": "parallel spins", "energy_meV_per_magnetic_atom": 0}]}, "ground_state": {"method": "r²SCAN+U", "program": "dft", "energy_above_hull_meV_per_atom": 12}, "notes_on_the_results": {"notes": ["By their coarse meshes of k-points, the list's energies can be several meV off.", "Spins are opposed in all of the U–U pairs at 4.34 Å and in half at 5.47 Å. The spins form alternating (110) layers, 3.9 Å apart. The pairs that O bridges at over 140° are U–O–U at 4.34 Å (180°), all opposed.", "This is the lowest state found from seven collinear starts. The list's distances and energies, per U, are from rougher runs with fewer k-points, on the structure relaxed from parallel spins. With the full k-points, and relaxed only where that promised a gain, this state lies 3.4 meV per U below parallel spins. Relaxing this order promised next to no gain, so its structure is the one to which the parallel start relaxed. The list leaves out further states, from 0.0 up.", "The electrons with a U may settle in several states, and this is the lowest that a search found in this cell."]}}